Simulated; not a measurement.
{"formula": "Li2PbPaCl8", "space_group": "P-1", "property": "band gap", "method": {"name": "HSE06, without phonons or spin–orbit coupling", "program": "dft", "known_error": "We have no test on such magnets, and in our tests on four magnetic dioxides of actinides HSE06 missed the measured gap by 0.3 eV on average."}, "notes": ["Spin–orbit coupling, which is left out, splits a partly filled f shell, and may change this gap markedly.", "Coordinates of k are in the reciprocal axes of the conventional cell.", "The remaining notes are on the crystal's structure and ground state.", "Few compounds of Pa have been made, so a missing competing phase is likelier than usual.", "A partly filled 5f shell has several states in r²SCAN, and a calculation can end in one that is up to 0.1 eV per atom above the lowest, with another gap and another ranking of the magnetic orders.", "r²SCAN puts the filled 5f levels of protactinium too high and the empty ones too low, so the real gap may be much wider than r²SCAN's, as it was by 1.5 to 2 eV in our tests of three dioxides.", "r²SCAN+rVV10 can choose the wrong magnetic order, or give one to a crystal that really has none."], "caution": "The crystal's structure or ground state is in some doubt; see the notes after the results.", "structure": {"cell": {"a": 6.319, "b": 6.547, "c": 8.536, "alpha": 71.74, "beta": 90.28, "gamma": 79.43}, "sites": [["Li", "2i", 0.4593, 0.3606, 0.1743], ["Pb", "1a", 0, 0, 0], ["Pa", "1b", 0, 0, 0.5], ["Cl", "2i", 0.1171, 0.2366, 0.6734], ["Cl", "2i", 0.1021, 0.2629, 0.2067], ["Cl", "2i", 0.385, 0.7508, 0.5529], ["Cl", "2i", 0.4185, 0.7375, 0.0545]], "relaxed_in": "r²SCAN+rVV10", "starting_structure": "a calculated one from the Alexandria database"}, "values": {"band_gap_eV": 3.31, "gap_type": "direct", "valence_top_at": "Γ", "conduction_bottom_at": "Γ", "least_direct_gap_eV": 3.31, "band_gap_with_spin_orbit_eV": null}, "ground_state": {"method": "r²SCAN+rVV10", "program": "dft", "energy_above_hull_meV_per_atom": 60, "band_gap_eV": 1.25, "band_gap_with_spin_orbit_eV": 1.07, "magnetic_order": "ferromagnetic", "kind_of_order_is_decided_in_this_method": false}, "notes_on_the_results": {"notes": ["Both edges belong to the majority spin.", "The valence bands are as high at the zone-boundary point k = (0, 0, 0.5), to within 0.01 eV.", "HSE06 with spin–orbit coupling isn't set up here for magnets. The change that the coupling makes in r²SCAN+rVV10 would leave a gap of 3.13 eV, but what it does to this partly filled shell there needn't hold in HSE06.", "The remaining notes are on the crystal's structure and ground state.", "The ground state's moments on protactinium are the spins alone, without the orbital moments that spin–orbit coupling brings. The real moments on protactinium, and their order, may be quite different, or they may vanish.", "The magnetic order is undecided, since the lowest states are too close to rank with confidence."]}, "run_times": {"this_property": ["HSE06 single point with band energies, 2 runs (12 atoms, 24 k-points, bands at 4 k-points, spin-polarised): 3.9 to 7.0 min each on 16 vCPUs (Intel Xeon).", "PBEsol+U single point, 2 runs (12 atoms, 12 k-points, spin-polarised): 13 to 32 s each on 4 vCPUs (Intel Xeon).", "PBEsol+U search for the lowest filling of the orbitals (12 atoms, 12 k-points, spin-polarised, light settings): 71 s on 4 vCPUs (Intel Xeon).", "Together these used 3.0 vCPU-hours."]}}